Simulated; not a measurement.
{"material": "amorphous Mg₀.₉Ge₀.₁O₀.₆₇N₀.₂₉ on Si", "family": "amorphous insulators on silicon, germanium and other cubic channels", "design": {"channel": "Si", "host": "Mg", "guest": "Ge", "share": 0.1, "nitrogen": 0.3}, "what": "one cell of amorphous Mg₀.₉Ge₀.₁O₀.₆₇N₀.₂₉", "formula": "Mg62Ge7N20O46", "method": "Quenched from the melt with the learned potential PET-MAD, which also gave the vibrations, and relaxed with its cell in r²SCAN (our DFT code). The gap with vibrations is from one snapshot, so its difference from the gap at rest is noisy. A gap is at Γ. It passes over one filled level for every 20 anions, and up to as many empty ones that are spread over fewer than ten atoms. The optical permittivity is from r²SCAN in VASP.", "check_against_measurements": {"summary": "This method failed its check, against internal photoemission from one group on 12 channels and photoemission from seven groups on silicon. Between channels, a change in the insulator's conduction edge over the channel's valence edge was 0.68 eV off (root mean square), where 0.5 was allowed and predicting no change gives 0.70. A change of insulator was 0.69 eV off for electrons, against 0.64, and 0.87 for holes, against 0.92. Without silica, both were about twice as far off as predicting no change. Against internal photoemission, the conduction edges of insulators other than silica lay 0.5 eV too low on silicon, on average, and 0.5 eV too high on germanium. Barriers for holes were 0.7 eV too high on average, and Al₂O₃'s and HfO₂'s on silicon 0.9 to 2.3 eV too high. Nine of the alloy channels weren't compared, SiGe among them. The channel's gap, which the barrier for electrons subtracts, is unchecked, as are the density, the permittivity and the bonds.", "properties": {}}, "caveats": ["By our own rule, a cell is partly crystallised if its cations' strongest Bragg peak is over half a perfect crystal's. Glassy ones have 0.15 to 0.4 of it, and some lie between.", "The hybrid's gaps of these glasses can miss those of real films by about 2 eV either way. Silica's is 9.9 eV against a measured 8.9 (Afanas'ev and Stesmans, 2000)."], "quench_ps": 14.1, "partly_crystallised": false, "density_g_cm3": 3.071, "optical_permittivity_zz": 3.385, "gap_ev": {"r2scan": 2.249, "hse06": 3.046, "dielectric_dependent_pbe0": 4.134, "dielectric_dependent_pbe0_with_vibrations": 3.954}, "cations": {"Ge": {"anions_around": 3.857, "median_bond_angstrom": 1.835}, "Mg": {"anions_around": 4.371, "median_bond_angstrom": 2.047}}, "largest_force_left_ev_angstrom": 0.031, "structure_from_learned_potential": {"lattice_angstrom": [[11.781, 0.0, 0.0], [0.0, 11.781, 0.0], [0.0, 0.0, 11.781]], "sites_fractional": [["Mg", 0.7863, 0.791, 0.3973], ["O", 0.9847, 0.7912, 0.9082], ["Mg", 0.5876, 0.1145, 0.1933], ["Mg", 0.8029, 0.0518, 0.0202], ["Mg", 0.4984, 0.0611, 0.9776], ["Mg", 0.9143, 0.5362, 0.6489], ["O", 0.4229, 0.5834, 0.0346], ["N", 0.8897, 0.6137, 0.0686], ["Mg", 0.4637, 0.0958, 0.7067], ["N", 0.5082, 0.8868, 0.9761], ["Mg", 0.3097, 0.2634, 0.586], ["O", 0.97, 0.1411, 0.6132], ["Mg", 0.4901, 0.8857, 0.1586], ["Mg", 0.2287, 0.2129, 0.3531], ["Ge", 0.4216, 0.4442, 0.1015], ["O", 0.1464, 0.5394, 0.8797], ["Mg", 0.1688, 0.5606, 0.6318], ["Mg", 0.7144, 0.8402, 0.1616], ["Mg", 0.8556, 0.2754, 0.5472], ["O", 0.3871, 0.775, 0.4807], ["Mg", 0.1653, 0.512, 0.0434], ["Mg", 0.8938, 0.2701, 0.0956], ["O", 0.4609, 0.4811, 0.2419], ["O", 0.7814, 0.8818, 0.0064], ["Mg", 0.6454, 0.509, 0.5636], ["Mg", 0.3002, 0.0189, 0.2093], ["N", 0.6562, 0.138, 0.0411], ["Mg", 0.0758, 0.2776, 0.6486], ["Mg", 0.0385, 0.669, 0.4591], ["N", 0.957, 0.5704, 0.3277], ["Mg", 0.126, 0.3946, 0.475], ["O", 0.9324, 0.8018, 0.4787], ["O", 0.1679, 0.9323, 0.5716], ["N", 0.4823, 0.5345, 0.4988], ["N", 0.871, 0.8034, 0.2362], ["Mg", 0.0898, 0.079, 0.501], ["O", 0.6171, 0.2505, 0.8451], ["Mg", 0.7413, 0.4693, 0.8479], ["O", 0.7323, 0.9055, 0.51], ["O", 0.7318, 0.2165, 0.6452], ["N", 0.3848, 0.9077, 0.7306], ["Mg", 0.8186, 0.6832, 0.9204], ["O", 0.315, 0.6226, 0.6642], ["O", 0.1364, 0.7942, 0.3622], ["N", 0.5231, 0.3712, 0.0092], ["O", 0.2098, 0.3972, 0.6411], ["O", 0.7874, 0.6052, 0.5651], ["O", 0.1923, 0.6346, 0.1566], ["Mg", 0.2084, 0.3953, 0.8165], ["Mg", 0.4428, 0.1264, 0.4084], ["Mg", 0.3314, 0.6203, 0.4908], ["N", 0.4778, 0.696, 0.8317], ["N", 0.1433, 0.3736, 0.3038], ["Mg", 0.7861, 0.5438, 0.3978], ["Mg", 0.1587, 0.5487, 0.2943], ["Mg", 0.3246, 0.7103, 0.082], ["Mg", 0.8868, 0.1367, 0.3037], ["Ge", 0.6527, 0.2828, 0.992], ["Ge", 0.1594, 0.3165, 0.1597], ["Mg", 0.5991, 0.9275, 0.6142], ["O", 0.7523, 0.7786, 0.7928], ["Mg", 0.6491, 0.8915, 0.8743], ["N", 0.3656, 0.1553, 0.9007], ["Mg", 0.3071, 0.6185, 0.8401], ["O", 0.1562, 0.2273, 0.5038], ["N", 0.0354, 0.382, 0.089], ["O", 0.5833, 0.7636, 0.6182], ["Ge", 0.2473, 0.9661, 0.6989], ["Ge", 0.2285, 0.1428, 0.8337], ["O", 0.5814, 0.7368, 0.1568], ["O", 0.6114, 0.0109, 0.7615], ["O", 0.9094, 0.1063, 0.133], ["Mg", 0.9994, 0.0986, 0.7785], ["Mg", 0.061, 0.0576, 0.172], ["O", 0.1784, 0.5618, 0.4586], ["Mg", 0.8107, 0.7763, 0.6205], ["Mg", 0.0368, 0.6534, 0.8207], ["N", 0.1981, 0.1642, 0.1725], ["O", 0.5908, 0.2042, 0.3331], ["O", 0.9741, 0.3927, 0.5743], ["O", 0.6721, 0.5946, 0.9515], ["O", 0.9115, 0.9162, 0.6764], ["O", 0.2916, 0.1132, 0.6727], ["Mg", 0.6494, 0.2078, 0.4975], ["Mg", 0.5528, 0.7051, 0.9988], ["O", 0.6722, 0.6772, 0.3761], ["Mg", 0.9449, 0.4633, 0.9678], ["O", 0.6273, 0.9584, 0.2478], ["Mg", 0.0356, 0.8305, 0.6142], ["Mg", 0.9945, 0.8784, 0.3455], ["N", 0.2691, 0.7706, 0.9292], ["Mg", 0.7057, 0.3343, 0.3063], ["Mg", 0.9368, 0.831, 0.0684], ["Mg", 0.8764, 0.8948, 0.8325], ["Mg", 0.9748, 0.4098, 0.2596], ["Mg", 0.7393, 0.5094, 0.0842], ["O", 0.3023, 0.0403, 0.3735], ["O", 0.3701, 0.2718, 0.4283], ["Mg", 0.6261, 0.6696, 0.7472], ["Ge", 0.4018, 0.8291, 0.8739], ["O", 0.02, 0.0419, 0.3472], ["Mg", 0.6647, 0.0125, 0.4007], ["Mg", 0.6164, 0.322, 0.699], ["Mg", 0.4189, 0.7541, 0.6569], ["Mg", 0.5853, 0.6012, 0.2564], ["O", 0.4597, 0.273, 0.6737], ["N", 0.151, 0.0017, 0.8177], ["Mg", 0.1723, 0.7952, 0.2042], ["Mg", 0.8487, 0.0259, 0.5663], ["O", 0.3284, 0.8508, 0.1874], ["Mg", 0.5418, 0.7049, 0.4716], ["O", 0.8579, 0.063, 0.8616], ["Mg", 0.4287, 0.4851, 0.6661], ["O", 0.4348, 0.0805, 0.138], ["O", 0.0849, 0.9034, 0.108], ["O", 0.5476, 0.0637, 0.5219], ["O", 0.7908, 0.1252, 0.4382], ["N", 0.0357, 0.6622, 0.6477], ["Mg", 0.1366, 0.8748, 0.9415], ["O", 0.3701, 0.4507, 0.8249], ["O", 0.7099, 0.4899, 0.2442], ["N", 0.283, 0.3787, 0.0777], ["Ge", 0.9073, 0.6541, 0.2115], ["O", 0.8602, 0.2941, 0.2625], ["O", 0.8909, 0.5466, 0.8274], ["Mg", 0.4463, 0.3015, 0.8516], ["Mg", 0.449, 0.4081, 0.3896], ["Mg", 0.3364, 0.2049, 0.0667], ["O", 0.7169, 0.3779, 0.4717], ["N", 0.7862, 0.3666, 0.9907], ["Mg", 0.5143, 0.5207, 0.8892], ["Mg", 0.2706, 0.8808, 0.4296], ["N", 0.6125, 0.4887, 0.7335], ["N", 0.1171, 0.2437, 0.8161], ["Mg", 0.7228, 0.1313, 0.7879]]}, "structure_after_r2scan": {"lattice_angstrom": [[11.818, -0.023, -0.17], [-0.023, 11.556, -0.034], [-0.17, -0.034, 12.005]], "sites_fractional": [["Mg", 0.7948, 0.7876, 0.4013], ["O", 0.9815, 0.7887, 0.9082], ["Mg", 0.5873, 0.1265, 0.1962], ["Mg", 0.8019, 0.0529, 0.0168], ["Mg", 0.4988, 0.0658, 0.9875], ["Mg", 0.9172, 0.5391, 0.6491], ["O", 0.4287, 0.585, 0.0373], ["N", 0.8915, 0.62, 0.0707], ["Mg", 0.4464, 0.0909, 0.7364], ["N", 0.5078, 0.8912, 0.9763], ["Mg", 0.3086, 0.258, 0.5849], ["O", 0.9683, 0.1361, 0.6084], ["Mg", 0.4929, 0.8902, 0.1563], ["Mg", 0.2251, 0.2103, 0.3547], ["Ge", 0.4284, 0.4434, 0.1029], ["O", 0.1479, 0.5384, 0.8821], ["Mg", 0.1719, 0.5611, 0.6302], ["Mg", 0.7181, 0.8487, 0.1598], ["Mg", 0.8569, 0.2743, 0.5463], ["O", 0.391, 0.774, 0.487], ["Mg", 0.1709, 0.5099, 0.043], ["Mg", 0.8964, 0.2715, 0.0946], ["O", 0.4747, 0.4789, 0.2411], ["O", 0.7829, 0.8809, 0.0058], ["Mg", 0.6495, 0.5036, 0.567], ["Mg", 0.3019, 0.0184, 0.2114], ["N", 0.6565, 0.1393, 0.0472], ["Mg", 0.0781, 0.275, 0.645], ["Mg", 0.0446, 0.6759, 0.4612], ["N", 0.9578, 0.573, 0.3324], ["Mg", 0.126, 0.3943, 0.4733], ["O", 0.9428, 0.8178, 0.4753], ["O", 0.1618, 0.9283, 0.572], ["N", 0.4858, 0.5258, 0.5021], ["N", 0.8687, 0.8048, 0.2392], ["Mg", 0.086, 0.0753, 0.498], ["O", 0.617, 0.245, 0.8462], ["Mg", 0.7428, 0.4672, 0.846], ["O", 0.7289, 0.8998, 0.5082], ["O", 0.7273, 0.2209, 0.6385], ["N", 0.3771, 0.909, 0.7347], ["Mg", 0.8198, 0.6849, 0.9207], ["O", 0.3201, 0.6199, 0.664], ["O", 0.1421, 0.7902, 0.3568], ["N", 0.5263, 0.3721, 0.0077], ["O", 0.211, 0.3947, 0.6418], ["O", 0.7877, 0.6091, 0.5691], ["O", 0.1989, 0.6318, 0.1573], ["Mg", 0.207, 0.395, 0.8136], ["Mg", 0.4419, 0.1279, 0.4021], ["Mg", 0.3367, 0.6138, 0.4944], ["N", 0.4775, 0.6986, 0.8337], ["N", 0.1454, 0.3751, 0.3053], ["Mg", 0.7905, 0.5427, 0.4053], ["Mg", 0.1595, 0.555, 0.2972], ["Mg", 0.3261, 0.7102, 0.0804], ["Mg", 0.8859, 0.1354, 0.2976], ["Ge", 0.6556, 0.2823, 0.9905], ["Ge", 0.1629, 0.3187, 0.1637], ["Mg", 0.592, 0.9366, 0.6041], ["O", 0.7463, 0.7775, 0.7983], ["Mg", 0.6393, 0.8911, 0.8676], ["N", 0.3616, 0.1518, 0.9017], ["Mg", 0.3074, 0.6181, 0.8383], ["O", 0.1544, 0.2245, 0.5019], ["N", 0.0386, 0.3848, 0.0913], ["O", 0.5881, 0.7659, 0.624], ["Ge", 0.237, 0.961, 0.7012], ["Ge", 0.2212, 0.141, 0.8333], ["O", 0.588, 0.7416, 0.1553], ["O", 0.6041, 0.0109, 0.7536], ["O", 0.9103, 0.1053, 0.1299], ["Mg", 0.9924, 0.0979, 0.7746], ["Mg", 0.0608, 0.0562, 0.1701], ["O", 0.1802, 0.5636, 0.4612], ["Mg", 0.7795, 0.7786, 0.6297], ["Mg", 0.0381, 0.6528, 0.8201], ["N", 0.1986, 0.1621, 0.1731], ["O", 0.5833, 0.2302, 0.3277], ["O", 0.9755, 0.3932, 0.5735], ["O", 0.6727, 0.5953, 0.9479], ["O", 0.8966, 0.9131, 0.68], ["O", 0.2787, 0.1126, 0.6796], ["Mg", 0.654, 0.2105, 0.485], ["Mg", 0.5555, 0.7082, 0.0003], ["O", 0.6729, 0.6766, 0.3819], ["Mg", 0.9463, 0.4668, 0.971], ["O", 0.6295, 0.9668, 0.2433], ["Mg", 0.0236, 0.8321, 0.6213], ["Mg", 0.0006, 0.878, 0.3388], ["N", 0.2676, 0.7695, 0.929], ["Mg", 0.7103, 0.3446, 0.2998], ["Mg", 0.9367, 0.8203, 0.0692], ["Mg", 0.8713, 0.8949, 0.8355], ["Mg", 0.9774, 0.4112, 0.2591], ["Mg", 0.7417, 0.5128, 0.0791], ["O", 0.3022, 0.0363, 0.3729], ["O", 0.3677, 0.271, 0.4314], ["Mg", 0.6215, 0.6655, 0.7545], ["Ge", 0.398, 0.8309, 0.8762], ["O", 0.0227, 0.0446, 0.3418], ["Mg", 0.6681, 0.0041, 0.3956], ["Mg", 0.6067, 0.314, 0.7009], ["Mg", 0.4214, 0.756, 0.6605], ["Mg", 0.5933, 0.6071, 0.2538], ["O", 0.4496, 0.2684, 0.684], ["N", 0.142, 0.9963, 0.8165], ["Mg", 0.178, 0.7937, 0.2028], ["Mg", 0.8522, 0.0147, 0.5558], ["O", 0.333, 0.8505, 0.1836], ["Mg", 0.5458, 0.7003, 0.4776], ["O", 0.8531, 0.0664, 0.8599], ["Mg", 0.4285, 0.4776, 0.6682], ["O", 0.4346, 0.0833, 0.1412], ["O", 0.0845, 0.8983, 0.1084], ["O", 0.5557, 0.0642, 0.4997], ["O", 0.7921, 0.1218, 0.4308], ["N", 0.0411, 0.6631, 0.6499], ["Mg", 0.1328, 0.872, 0.9431], ["O", 0.3689, 0.4509, 0.8272], ["O", 0.7227, 0.5017, 0.2378], ["N", 0.2883, 0.3775, 0.0831], ["Ge", 0.8986, 0.6515, 0.216], ["O", 0.8602, 0.2952, 0.2569], ["O", 0.8919, 0.547, 0.8285], ["Mg", 0.4442, 0.3014, 0.857], ["Mg", 0.461, 0.3983, 0.3851], ["Mg", 0.3295, 0.202, 0.066], ["O", 0.728, 0.3832, 0.4638], ["N", 0.7888, 0.3672, 0.9882], ["Mg", 0.5142, 0.5206, 0.8927], ["Mg", 0.2705, 0.8783, 0.4351], ["N", 0.6109, 0.4848, 0.734], ["N", 0.111, 0.2445, 0.8137], ["Mg", 0.721, 0.1295, 0.7776]]}, "run_times": ["r²SCAN and HSE06 on the channel's crystal in our DFT code (8 atoms): 26 s on 16 vCPUs (Intel Xeon).", "melt, quench and vibrations of the glass with PET-MAD, 6 runs (135 atoms): 2,316 to 2,453 s each on 4 vCPUs (AMD EPYC).", "r²SCAN relaxation of the glass in our DFT code, 6 runs (135 atoms): 157 to 928 s each on 16 vCPUs (Intel Xeon).", "levels of the glass in our DFT code, once with HSE06 and twice with dielectric-dependent PBE0, 6 runs (135 atoms): 361 to 932 s each on 16 vCPUs (AMD EPYC, Intel Xeon).", "melt and quench of the insulator on the channel with PET-MAD, 10 runs (253 atoms): 505 to 1,545 s each on 16 vCPUs (AMD EPYC, Intel Xeon).", "r²SCAN relaxation of the stack in our DFT code, 10 runs (253 atoms): 168 to 289 s each on 16 vCPUs (AMD EPYC, Intel Xeon)."]}